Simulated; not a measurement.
{"formula": "Tm2Ni3B6", "space_group": "Cmmm", "property": "plasma frequency and Fermi velocity", "method": {"name": "r²SCAN", "program": "Our DFT code and BoltzTraP2 26.3.1", "known_error": "In our tests on 28 metals, its plasma frequencies missed the measured ones by 13% in the median and were mostly too high, most of all in the magnets Fe and FeSn, at 1.7 and 2.6 times the measured."}, "notes": ["BoltzTraP2 interpolated the bands from 765 irreducible k-points. The sums over the Fermi surface are at 300 K, without spin–orbit coupling. The plasma frequency is Drude's, unscreened. All electrons are taken to have one mean free path λ, which isn't calculated. Correlations that make electrons heavier are left out.", "These are the figures of the magnetic order that is given, and can change much with that order.", "The remaining notes are on the crystal's structure and ground state.", "Tm is calculated as trivalent, with its 4f electrons held in the core, so their moment and levels are left out. Its PAW file is pslibrary's, regenerated with an added f projector that was set by agreement with VASP."], "caution": "The crystal's structure or ground state is in some doubt; see the notes after the results.", "values": {"plasma_frequency_eV": 3.36, "rms_fermi_velocity_1e5_m_per_s": 3.67, "resistivity_times_mean_free_path_1e-16_ohm_m2": 17.9, "lowest_plasma_frequency_eV": 2.76, "highest_plasma_frequency_eV": 3.69, "resistivity_times_mean_free_path_along_best_axis_1e-16_ohm_m2": 15.2, "resistivity_times_mean_free_path_along_worst_axis_1e-16_ohm_m2": 24.0, "spin_polarisation_of_current_percent": 7}, "structure": {"cell": {"a": 7.63, "b": 8.569, "c": 3.422}, "sites": [["Tm", "4i", 0, 0.2245, 0], ["Ni", "2c", 0.5, 0, 0.5], ["Ni", "4g", 0.2734, 0, 0], ["B", "4h", 0.1126, 0, 0.5], ["B", "8q", 0.2337, 0.3502, 0.5]], "relaxed_in": "r²SCAN", "starting_structure": "a calculated one from the Materials Project"}, "ground_state": {"method": "r²SCAN", "program": "our DFT code", "energy_above_hull_meV_per_atom": 0, "magnetic_order_without_4f_moments": "ferromagnetic"}, "notes_on_the_results": {"notes": ["The plasma frequency is 3.69 eV along c, 3.56 along b and 2.76 along a, with a root mean square of 3.36.", "The resistivity times λ is 15.2 × 10⁻¹⁶ Ω m² along b, 16.5 along c and 24.0 along a, with a harmonic mean of 17.9.", "The mean plasma frequency is 2.46 eV for the majority spin and 2.29 eV for the minority spin, which add in squares. In these sums the two spins have 0.19 and 0.13 states per eV and atom, with root-mean-square velocities of 3.50 and 3.90 × 10⁵ m/s. With one relaxation time, the current's spin polarisation is 7%, in favour of the majority spin.", "The remaining notes are on the crystal's structure and ground state.", "DFT often gives a metal weak moments, outside its 4f shells, that the real one lacks, so this one's may not be real."]}, "run_times": {"this_property": ["Our DFT code, r²SCAN single point with band energies, 5 runs (11 atoms, 768 k-points, spin-polarised): from 19 s (bands at 118 k-points) to 47 s (bands at 765 k-points) on 16 vCPUs (AMD EPYC), summing to 2.4 min.", "BoltzTraP2, band interpolation and Boltzmann transport, 3 runs (11 atoms, 10 bands): from 5 s (118 irreducible k-points) to 8 s (765 irreducible k-points) on 4 vCPUs (AMD EPYC), summing to 19 s.", "Together these used 40 vCPU-minutes."]}}